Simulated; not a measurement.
{"formula": "Pb3Ga3Ge2SbO14", "space_group": "P321", "property": "barrier to an ion's migration", "of": {"ion": "Pb", "charge": 2, "mechanism": "interstitial", "path": "the easiest"}, "method": {"name": "r²SCAN in a supercell, on paths from nudged elastic bands in the learned potential PET-MAD", "program": "The DFT code, with UPET 0.3.1 and ASE 3.30 for the paths", "known_error": "For insulators' own interstitials we have compared only four barriers with measurements, and plain r²SCAN was 0.2 to 0.4 eV too low for F in three fluorites, and 0.06 for Ag in AgBr."}, "notes": ["The barrier is the least energy, above the lowest form of one isolated interstitial, at which the hops that were found join into an endless path. The energy to make the interstitial, its binding to other defects, and zero-point motion are left out.", "The potential's own figures and the hops' lengths come from structures that the learned potential PET-MAD relaxed and DFT didn't. The potential was trained on r²SCAN, and has no notion of charge.", "Within one search, any second potential only recalculates the energies, with no atom moved, and its figures aren't given here.", "The search follows a limited number of forms and hops, and can miss a lower path.", "Fixed settings of the search for hops, unless a run says otherwise: BFGS relaxes the defect's forms to 0.015 eV/Å or for 150 steps, whichever comes first. Each hop is first relaxed halfway along, in up to 5 of the roomiest ways past the atoms in between. Only hops that may bear on a barrier, and a few more, get a band, by one of those ways. Another way gets one only if its middle lies below that band's top, so a lower way can be missed. A band starts with 5 to 9 images between its ends, and has springs of 1 eV/Å² and the improved tangent. FIRE moves it to 0.3 eV/Å or for 25 steps, and then, with its top image climbing and looser limits for the others, to 0.04 eV/Å or for 80 steps. A band that passes a resting place is split there. A top image that hasn't settled is then moved on its own, by BFGS. A hop is given up if its ends relax to other places, if over 0.12 eV/Å is left on its top image, or if an atom jumps over 2.2 Å between images. In a larger cell BFGS relaxes each form and saddle to 0.01 eV/Å or for 110 steps, with a saddle kept from moving along its unstable mode, or along its band if none is found. It counts as lost there if its fastest atom's distance to one of its 4 nearest neighbours changes by over 0.3 Å. Any band still running 120 minutes into the search is stopped, and so is any relaxation at 180 minutes.", "Fixed settings of the denser bands in PET-MAD: up to 12 hops that still have no saddle, and may decide the easiest path or the barrier that was asked for, get such bands from two starts, and keep the lower. Those have 7 to 35 images between their ends, whatever number the run has set, and springs of 5 eV/Å². FIRE moves them whole for up to 250 steps, and only then do their top images climb, by BFGS. They are given up 220 minutes into the search, and in this potential the search's other two limits on time are 180 minutes longer than usual.", "Fixed settings of DFT's correction of a hop: it takes up to 10 quasi-Newton steps, which start from the potential's force constants and move no atom over 0.2 Å. They end once the next is predicted to change the energy by under 0.02 eV, or 0.06 after the last that is allowed, and that change is added. A saddle whose first forces reach 0.15 eV/Å (rms) is also tested by a step off it, if any step is left.", "The values leave out spin–orbit coupling.", "The remaining notes are on the crystal's structure and ground state.", "The gap in r²SCAN is typically 20 to 30% too narrow, by our tests.", "With spin–orbit coupling a gap in r²SCAN is usually too narrow, so it needn't be nearer the real one than the gap without."], "caution": "Some of these results are doubtful; see the notes after them.", "values": {"barrier_eV": 0.33, "path_crosses_the_crystal": "along a, or along a like direction in a separate row", "hops_calculated_in_DFT": [{"between": "form A and form A", "atoms_move_by_Å": [2.41, 2.0], "saddle_above_the_lowest_form_eV": 0.33}, {"between": "form A and form A", "length_Å": 2.63, "direction": "in the ab plane", "saddle_above_the_lowest_form_eV": 0.47}, {"between": "form A and form A", "atoms_move_by_Å": [2.0, 2.0], "saddle_above_the_lowest_form_eV": 0.47}], "neighbours_of_the_ion_that_moves_farthest": {"at_the_limiting_saddle": "3 O at 2.24 to 2.34 Å, 2 more O at 2.72 to 2.95 Å and 2 Ga at 3.05 to 3.34 Å", "nearest_other_atom_there": "Pb at 2.87 Å", "nearest_O_there_had_they_not_moved": "1.88 to 2.32 Å", "nearest_O_when_it_is_on_its_lattice_site": "8 at 2.51 to 2.90 Å"}, "by_the_learned_potential_alone": {"barrier_without_size_correction_eV": null, "energies_along_the_limiting_hop_without_size_correction_eV": [0.0, 0.04, 0.12, 0.27, 0.4, 0.28, 0.11], "limiting_hop_bows_by_Å": 0.3}}, "structure": {"cell": {"a": 8.465, "c": 5.126}, "sites": [["Pb", "3e", 0.4207, 0, 0], ["Ga", "3f", 0.7523, 0, 0.5], ["Ge", "2d", "1/3", "2/3", 0.4758], ["Sb", "1a", 0, 0, 0], ["O", "2d", "1/3", "2/3", 0.8114], ["O", "6g", 0.0903, 0.2164, 0.7692], ["O", "6g", 0.1655, 0.7041, 0.3308]], "relaxed_in": "r²SCAN", "starting_structure": "a calculated one from the Materials Cloud three-dimensional crystals database, as copied in the data set Massive Atomic Diversity"}, "ground_state": {"method": "r²SCAN", "program": "dft", "energy_above_hull_meV_per_atom": 0, "magnetic_order": "none"}, "notes_on_the_results": {"notes": ["The supercell has 69 atoms and repeats every 9.9 Å, with the crystal's lattice held. The interstitial is made by adding Pb²⁺, against a uniform background charge, so no polaron goes with it.", "As the potential relaxes it in this supercell, without DFT, the interstitial can rest in several forms. Form A is at (0.25, 0.46, 0.01), with 3 O at 2.25 to 2.52 Å, 4 more O at 2.85 to 3.19 Å, 2 Ge at 3.11 to 3.36 Å, 2 Ga at 3.26 to 3.29 Å, 1 Sb at 3.35 Å and 2 Pb at 2.93 to 2.98 Å. Form B, which is 0.43 eV higher, is at (0.00, 0.37, 0.50), with 4 O at 2.32 to 2.53 Å, 2 more O at 2.73 Å, 2 Ge at 2.95 Å, 3 Ga at 3.00 to 3.25 Å and 2 Pb at 3.05 Å.", "The barrier isn't corrected for the strain between the defect and its periodic copies, which is often worth 0.1 eV. The potential's correction, from a cell of 276 atoms (15.4 Å), wasn't applied, since its energies shift there against each other by up to 0.23 eV, which is more than strain would explain, so the cell's size may matter more than usual. With the larger cell's energies, the potential's own barrier would go from 0.40 to 0.17 eV. No elastic band was run there, and its forms and saddles were only relaxed again, so one of them may have turned into another.", "On the potential's interstitial and saddle, r²SCAN found forces of 0.13 eV/Å (rms). Relaxing them in r²SCAN moved atoms by up to 0.08 Å. That took 1 step for the interstitial and 1 step for the saddle.", "Of 16 candidate hops, the potential has a finished band for 14. The search dropped 1 of the 16 beforehand, for lying over about 5 eV halfway or for sliding to another resting place. With no correction for the cell's size, it has the limiting hop's top at 0.40 eV. The lowest hops that this calculation left to the potential are one from form B to form B, in which 2 atoms move together, by 2.60 and 2.60 Å, with its top at 1.08 eV; one from form A to form A, of 3.04 Å along ⟨1 −1 0⟩, at 1.09 eV; one from form A to form B, in which 2 atoms move together, by 2.60 and 2.41 Å, at 1.10 eV. Those with no finished band include one from form A to form B, in which 2 atoms move, by 2.60 and 2.00 Å, whose roughly relaxed middle lies at 2.27 eV.", "Joining hops into one network in all three directions takes 1.03 eV, by a calculation that rests partly on structures which only the potential relaxed.", "The potential's own barrier has no value, since the top of a hop that may decide the barrier changes from 0.40 to 0.17 eV between supercells of 69 and 276 atoms. Taken as they stand, its energies give 0.40 eV in this supercell."]}, "run_times": {"this_property": ["The learned potential PET-MAD, relaxations and nudged elastic bands for an interstitial's hops, then single points of the smaller cell in PET-OMat (70 atoms, at least 14 paths, minima and saddles relaxed again with 277 atoms): 63 min on 16 vCPUs (AMD EPYC).", "The learned potential PET-MAD, finite-difference Hessian to precondition DFT's steps, 4 runs (70 atoms): 48 to 54 s each on 4 vCPUs, summing to 3.4 min.", "r²SCAN single point, 8 runs (70 atoms, 1 k-point, charged cell): 19 to 37 s each on 4 vCPUs (Intel Xeon), summing to 3.5 min.", "Together these used 17 vCPU-hours."]}}